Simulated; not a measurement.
{"series": "Selective deposition: MoO₂Cl₂ [dichlorodioxomolybdenum], after SiMe₃(NMe₂) [(dimethylamino)trimethylsilane], on two surfaces. The first is bare Mo(110), and the second is each member in turn", "what_changes": "the second surface", "about": "These values are gathered from the members' own records, and the series may have further members that aren't given here. A pair of members is compared in the methods that have both. The methods disagree on it if two put it in opposite orders, each by more than any stated margin, and it's otherwise too close to tell if one is within that margin. Signs are counted likewise. A percentage is null where the mean size is within the margin. Agreement between methods doesn't show that they're right.", "quantities": [{"quantity": "the inhibitor's binding energy on the first clean surface less that on the second, in eV, which is negative where the first binds it more strongly", "methods_and_checks": ["Plane-wave PAW DFT, on periodic slabs. Learned potentials quenched any glass and proposed the poses and paths, and r²SCAN+rVV10 refined the lowest, so it gives the structures, bond lengths and charges. The other functionals' energies are single points on those structures, with hybrids only where the slab has a gap. A lower pose or path may exist, and only a few sorts of first reaction were searched. This method's transition states missed our check against measurements: r²SCAN+rVV10 put 18 of 19, mostly of small molecules on silicon and metals, lower against the gas than experiments do, and was off by 0.38 eV on average (76% of their mean size, or 3.7 decades in a rate at 250 °C), and rev-vdW-DF2 by 0.30 eV (59%). A second check judged r²SCAN+rVV10's mean errors by pass marks that we fixed beforehand. Its measurements are mostly of small molecules, and its desorptions mostly of weakly bound ones, near 200 K. The 55 free-energy barriers to desorption from metals were 22% off, mostly too high, which passes, but is no better than guessing one value for all (rev-vdW-DF2 was 30% off, mostly too low, and misses). Without Au and Ag r²SCAN+rVV10's error is 32%, which would miss. The 31 on bare oxides and graphite were 18% off, which passes (rev-vdW-DF2 was 29% off, and misses). The 20 prefactors of desorption were 1.5 decades off, mostly too high, which only just passes, but is no better than guessing one value for all. The 16 free-energy barriers to a first reaction on metals were 26% off, mostly too low, which misses (rev-vdW-DF2 was 26% off, mostly too low, and misses). The 14 free-energy barriers to a layer's decomposition on metals were 51% off, mostly too high, which misses, and is no better than guessing one value for all (rev-vdW-DF2 was 50% off, and misses). The worst was four times too high, in a perfect layer that left its fragments no free site, and 3 more layers gave no value. The 10 chances that a precursor reacts at a collision were 4.2 decades off, too high in 8, which misses, and is no better than guessing one value for all (rev-vdW-DF2 was 4.0 decades off, too high in 8, and misses). About half of those references are our estimates from the dose that saturates a face, whereas the calculation is for its best site. The 12 chances that H₂ or CH₄ reacts at a collision with a metal were 1.6 decades off, too high in 12, which passes (rev-vdW-DF2 was 1.0 decades off, too high in 10, and passes). The 43 full layers' densities were 27% off, which misses. On metals the outcome was right for 42 of 43 molecules that react on heating, and 18 of 27 that leave whole, which misses. Another 5 of its slowest cases hadn't ended. No rate was checked for a precursor of Mo, Ru or Hf, on a native oxide, or for any precursor on a layer. These are calculated steps on ideal slabs, and no forecast of whether or where a film grows, even where the methods agree. A rule that we built on such steps called 22 of 50 published cases of selective deposition rightly (44%), where always saying “no selectivity” gets 25."], "members": [{"member": "4H-SiC(0001), with one H on each top Si atom", "r²SCAN+rVV10": -0.92, "rev-vdW-DF2": -0.68, "optB88-vdW": -0.57}, {"member": "4H-SiC(0001), with one OH on each top Si atom", "r²SCAN+rVV10": -0.69, "rev-vdW-DF2": -0.55, "optB88-vdW": -0.37}, {"member": "AlN(0001), with NH₂ on three in four of the top Al atoms and NH₃ on the rest", "r²SCAN+rVV10": -0.71, "rev-vdW-DF2": -0.55, "optB88-vdW": -0.39}, {"member": "GaN(0001), with OH on three in four of the top Ga atoms and H₂O on the rest", "r²SCAN+rVV10": -0.66, "optB88-vdW": -0.36}, {"member": "aminated monoclinic HfO₂(001), with 3.8 bridging NH₂ and 3.8 bridging OH per nm²", "r²SCAN+rVV10": -0.61, "rev-vdW-DF2": -0.5, "optB88-vdW": -0.33}, {"member": "amorphous HfO₂ with 6.7 F per nm²", "r²SCAN+rVV10": 0.23, "rev-vdW-DF2": 0.18, "optB88-vdW": 0.42}, {"member": "amorphous HfO₂ with 6.7 OH per nm²", "r²SCAN+rVV10": -0.16, "rev-vdW-DF2": -0.21, "optB88-vdW": 0.03}, {"member": "amorphous InGaZnO₄ with 6.9 OH per nm²", "r²SCAN+rVV10": -0.31, "rev-vdW-DF2": -0.21, "optB88-vdW": 0.02}, {"member": "amorphous SiO₂ with 4.1 OH per nm²", "r²SCAN+rVV10": -0.25, "rev-vdW-DF2": -0.04, "optB88-vdW": 0.15}, {"member": "amorphous Si₂N₂O with 1.7 NH₂, 3.4 OH and 3.4 NH per nm²", "r²SCAN+rVV10": -0.52, "rev-vdW-DF2": -0.38, "optB88-vdW": -0.21}, {"member": "amorphous Ta₂O₅ with 4.7 OH per nm²", "r²SCAN+rVV10": 0.01, "rev-vdW-DF2": -0.02, "optB88-vdW": 0.26}, {"member": "amorphous TiO₂ with 4.1 OH per nm²", "r²SCAN+rVV10": -0.11, "rev-vdW-DF2": -0.11, "optB88-vdW": 0.12}, {"member": "bare amorphous Al₂O₃", "r²SCAN+rVV10": 0.62, "rev-vdW-DF2": 0.66, "optB88-vdW": 0.82}, {"member": "bare amorphous HfO₂", "r²SCAN+rVV10": 0.47, "rev-vdW-DF2": 0.44, "optB88-vdW": 0.62}, {"member": "chlorinated monoclinic HfO₂(-111), with 2.3 terminal Cl and 6.9 bridging Cl per nm²", "r²SCAN+rVV10": -0.82, "rev-vdW-DF2": -0.64, "optB88-vdW": -0.49}, {"member": "dried amorphous SiO₂, with strained, exposed Si and 1.4 free OH per nm²", "rev-vdW-DF2": 0.61, "optB88-vdW": 0.8}, {"member": "hydroxylated hexagonal La₂O₃(0001), with 10.0 OH per nm²", "r²SCAN+rVV10": -0.54, "rev-vdW-DF2": -0.43, "optB88-vdW": -0.26}, {"member": "hydroxylated monoclinic HfO₂(-111), with 2.3 terminal OH and 2.3 bridging OH per nm²", "r²SCAN+rVV10": -0.08, "rev-vdW-DF2": -0.12, "optB88-vdW": 0.07}, {"member": "hydroxylated monoclinic ZrO₂(-111), with 4.5 bridging OH per nm²", "note": "Its binding on ZrO₂ has these doubts. The face has rearranged under the bound molecule, in that 1 of its Zr–O bonds parted. The binding includes that, and no barrier to it was searched for.", "r²SCAN+rVV10": -0.21, "rev-vdW-DF2": -0.18, "optB88-vdW": 0.02}, {"member": "hydroxylated rutile SnO₂(110), with 4.7 terminal OH and 4.7 bridging OH per nm²", "r²SCAN+rVV10": -0.54, "rev-vdW-DF2": -0.38, "optB88-vdW": -0.23}, {"member": "hydroxylated wurtzite ZnO(0001), with 5.6 bridging OH per nm²", "note": "Its binding on ZnO has these doubts. The face has rearranged under the bound molecule, in that 4 of its Zn–O bonds parted. The binding includes that, and no barrier to it was searched for.", "r²SCAN+rVV10": -0.32, "rev-vdW-DF2": -0.48, "optB88-vdW": -0.25}, {"member": "methylated amorphous SiO₂ (a model of SiOCH), with 2.8 Si–CH₃ and 1.4 OH per nm²", "r²SCAN+rVV10": -0.49, "rev-vdW-DF2": -0.31, "optB88-vdW": -0.16}, {"member": "α-cristobalite SiO₂(101) with 4.9 single silanols per nm²", "r²SCAN+rVV10": -0.31, "rev-vdW-DF2": -0.13, "optB88-vdW": 0.03}, {"member": "β-Si₃N₄(0001) with 6.0 OH and 6.0 NH per nm²", "r²SCAN+rVV10": -0.39, "rev-vdW-DF2": -0.18, "optB88-vdW": -0.05}]}]}